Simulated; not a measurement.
{"formula": "BaPtO2", "space_group": "Cmcm", "property": "electric field gradients and quadrupole couplings", "method": {"name": "r²SCAN", "program": "dft", "known_error": "In our tests on 74 crystals, 83 quadrupole couplings of various elements lay typically 10% from the measured ones, and within 25% four times in five, though small ones can be far off."}, "notes": ["The gradients are for atoms at rest. Vzz is the tensor's principal value of largest size. A coupling is the size of eQVzz/h, for the isotope's tabulated quadrupole moment Q (Stone, IAEA, INDC(NDS)-0833, 2021).", "Spin–orbit coupling is left out, which can move the gradients at and beside Pt. In our tests it moved some heavy elements' by next to nothing, and Bi's in Bi₂Se₃ by over half."], "caution": "Some of these results are doubtful; see the notes after them.", "values": {"sites": {"Ba": {"Vzz_1e21_V_per_m2": -22.8, "asymmetry": 0.87, "isotope": "137Ba", "quadrupole_coupling_size_MHz": 130, "highest_NQR_line_MHz": 72.8}, "Pt": {"Vzz_1e21_V_per_m2": null}, "O": {"Vzz_1e21_V_per_m2": -12.3, "asymmetry": 0.17, "Vzz_axis": "at 86° to its shortest bond (to Pt)", "isotope": "17O", "quadrupole_coupling_size_MHz": 7.6, "highest_NQR_line_MHz": 2.27}}}, "structure": {"cell": {"a": 5.78, "b": 9.085, "c": 5.567}, "sites": [["Ba", "4c", 0, 0.345, 0.25], ["Pt", "4a", 0, 0, 0], ["O", "8g", 0.2272, 0.0816, 0.25]], "relaxed_in": "r²SCAN", "starting_structure": "a calculated one from the Alexandria database"}, "ground_state": {"method": "r²SCAN", "program": "dft", "energy_above_hull_meV_per_atom": 75, "magnetic_order": "none"}, "notes_on_the_results": {"notes": ["In 10²¹ V/m², Vzz comes out as −8.8 (asymmetry 0.33) at Pt. That isn't given as a value, since it's what is left of large parts that cancel, on which our codes have disagreed.", "By Löwdin's projections, O's p orbital along the axis of Vzz holds 1.81 electrons, and the two across it 1.56 each on average. These counts move charge from anions to cations, so they compare only between sites with like neighbours, and to about 0.03 electron. In our tests such counts followed large changes of a gradient, but not always those of about 10%.", "Where the asymmetry is near 1, Vzz's sign and axis say little.", "The remaining notes are on the crystal's structure and ground state.", "Another structure of this formula, one from our own calculations in space group Cmcm too but with its atoms arranged differently, lies 29 meV per atom below the crystal.", "In our tests on compounds of Rh, Ir, Pd, Pt or Au with oxygen or a halogen, so narrow a gap in r²SCAN was typically 45 to 65% narrower than HSE06's, which may itself be too wide."]}, "run_times": {"this_property": ["r²SCAN single point with electric field gradients (8 atoms, 256 k-points): 12 s on 4 vCPUs (AMD EPYC).", "r²SCAN single point (8 atoms, 256 k-points): 15 s on 4 vCPUs (AMD EPYC).", "Together these used 1.8 vCPU-minutes."]}}